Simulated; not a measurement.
{"material": "amorphous Al₂O₃ on Ga₂AsP", "family": "amorphous insulators on silicon, germanium and other cubic channels", "design": {"channel": "Ga2AsP", "host": "Al", "guest": "Al", "share": 0.3, "nitrogen": 0}, "what": "one periodic stack of amorphous Al₂O₃ and Ga₂AsP(001), with two interfaces", "formula": "Al60Ga48As20O102P20", "method": "A stack is periodic, with two abrupt interfaces on Ga₂AsP(001), and has no native oxide, interlayer, hydrogen or fixed charge. Both of the channel's faces end in Ga. The insulator has just enough extra anions to take the electrons of the faces' cut bonds. The channel is an unstrained, ordered cell of eight atoms, and not a random alloy. The insulator was melted and quenched between the faces by the learned potential PET-MAD, with every mass set to 25 u, under restraints that keep the channel whole, its back bonds free of anions, the anions apart and the film unpolarised. Then r²SCAN relaxed it for up to about eight steps at one k-point, with the channel's inner planes held, and lined up the two sides by the potentials at their atoms. The insulator's edges are medians over 6 cells of the glass alone, which PET-MAD quenched and r²SCAN relaxed. They are from PBE0 with 1/ε∞ of exact exchange, in one snapshot of PET-MAD's zero-point and 300 K vibrations. The channel's edges are HSE06's at r²SCAN's lattice, with the valence edge raised as spin–orbit coupling raises r²SCAN's. The code is our DFT code, but for the channel's lattice and spin–orbit shift and the glass's ε∞, which are VASP's.", "check_against_measurements": {"summary": "This method failed its check, against internal photoemission from one group on 12 channels and photoemission from seven groups on silicon. Between channels, a change in the insulator's conduction edge over the channel's valence edge was 0.68 eV off (root mean square), where 0.5 was allowed and predicting no change gives 0.70. A change of insulator was 0.69 eV off for electrons, against 0.64, and 0.87 for holes, against 0.92. Without silica, both were about twice as far off as predicting no change. Against internal photoemission, the conduction edges of insulators other than silica lay 0.5 eV too low on silicon, on average, and 0.5 eV too high on germanium. Barriers for holes were 0.7 eV too high on average, and Al₂O₃'s and HfO₂'s on silicon 0.9 to 2.3 eV too high. Nine of the alloy channels weren't compared, SiGe among them. The channel's gap, which the barrier for electrons subtracts, is unchecked, as are the density, the permittivity and the bonds.", "properties": {}}, "caveats": ["The potential feels no long-range field, and it sets where the ions near the interface end up, and so the interface's dipole. Melting eight pairs again in r²SCAN moved their mean barriers by up to 0.7 eV, and the standard errors leave that out.", "A stack has a gap if r²SCAN gives it over 0.3 eV at its one k-point. The others are averaged in, and the mean is unsound if they are the majority.", "By our own rule, a cell is partly crystallised if its cations' strongest Bragg peak is over half a perfect crystal's. Glassy ones have 0.15 to 0.4 of it, and some lie between.", "The hybrid's gaps of these glasses can miss those of real films by about 2 eV either way. Silica's is 9.9 eV against a measured 8.9 (Afanas'ev and Stesmans, 2000)."], "this_stack": {"electron_barrier_ev": 1.913, "hole_barrier_ev": 3.522, "r2scan_gap_at_one_k_point_ev": 1.878}, "mean_of_all_stacks": {"electron_barrier_ev": 2.061, "hole_barrier_ev": 3.374, "percent_with_a_gap": 100.0}, "partly_crystallised": false, "strongest_bragg_peak_of_the_cations": 0.227, "mean_atom_of_the_channel_faces": {"bonds_to_insulator_anions": 2.125, "bonds_to_insulator_cations": 0.375, "bonds_along_the_face": 0.0, "share_with_under_four_bonds": 0.0}, "largest_force_left_ev_angstrom": 0.054, "quench_ps": 13.8, "structure_from_learned_potential": {"lattice_angstrom": [[11.115, 0.0, 0.0], [0.0, 11.115, 0.0], [0.0, 0.0, 31.709]], "sites_fractional": [["Ga", 0.0156, 0.996, 0.4344], ["Ga", 0.277, 0.2758, 0.4485], ["Ga", 0.9602, 0.4837, 0.4406], ["Ga", 0.2887, 0.7788, 0.4296], ["Ga", 0.4914, 0.001, 0.4455], ["Ga", 0.7189, 0.2125, 0.4412], ["Ga", 0.5168, 0.4821, 0.445], ["Ga", 0.7682, 0.78, 0.4236], ["P", 0.1239, 0.3786, 0.4043], ["As", 0.3708, 0.1302, 0.3986], ["P", 0.1374, 0.8754, 0.3907], ["As", 0.3947, 0.6167, 0.3969], ["P", 0.6268, 0.3644, 0.3958], ["As", 0.8812, 0.1313, 0.3974], ["P", 0.6169, 0.8871, 0.3917], ["As", 0.8676, 0.6155, 0.3894], ["Ga", 0.0085, 0.2553, 0.3533], ["Ga", 0.2503, 0.0073, 0.3497], ["Ga", 0.0075, 0.7479, 0.35], ["Ga", 0.2474, 0.5015, 0.3541], ["Ga", 0.5011, 0.2475, 0.3515], ["Ga", 0.7487, 0.006, 0.3511], ["Ga", 0.5094, 0.7505, 0.3502], ["Ga", 0.7373, 0.4923, 0.3488], ["P", 0.125, 0.125, 0.3067], ["As", 0.375, 0.375, 0.3067], ["P", 0.125, 0.625, 0.3067], ["As", 0.375, 0.875, 0.3067], ["P", 0.625, 0.125, 0.3067], ["As", 0.875, 0.375, 0.3067], ["P", 0.625, 0.625, 0.3067], ["As", 0.875, 0.875, 0.3067], ["Ga", 0.0044, 0.0, 0.2629], ["Ga", 0.2456, 0.25, 0.2629], ["Ga", 0.0044, 0.5, 0.2629], ["Ga", 0.2456, 0.75, 0.2629], ["Ga", 0.5044, 0.0, 0.2629], ["Ga", 0.7456, 0.25, 0.2629], ["Ga", 0.5044, 0.5, 0.2629], ["Ga", 0.7456, 0.75, 0.2629], ["P", 0.125, 0.375, 0.2191], ["As", 0.375, 0.125, 0.2191], ["P", 0.125, 0.875, 0.2191], ["As", 0.375, 0.625, 0.2191], ["P", 0.625, 0.375, 0.2191], ["As", 0.875, 0.125, 0.2191], ["P", 0.625, 0.875, 0.2191], ["As", 0.875, 0.625, 0.2191], ["Ga", 0.0044, 0.25, 0.1753], ["Ga", 0.2456, 0.0, 0.1753], ["Ga", 0.0044, 0.75, 0.1753], ["Ga", 0.2456, 0.5, 0.1753], ["Ga", 0.5044, 0.25, 0.1753], ["Ga", 0.7456, 0.0, 0.1753], ["Ga", 0.5044, 0.75, 0.1753], ["Ga", 0.7456, 0.5, 0.1753], ["P", 0.125, 0.125, 0.1315], ["As", 0.375, 0.375, 0.1315], ["P", 0.125, 0.625, 0.1315], ["As", 0.375, 0.875, 0.1315], ["P", 0.625, 0.125, 0.1315], ["As", 0.875, 0.375, 0.1315], ["P", 0.625, 0.625, 0.1315], ["As", 0.875, 0.875, 0.1315], ["Ga", 0.0022, 0.9977, 0.0839], ["Ga", 0.2422, 0.249, 0.0901], ["Ga", 0.0088, 0.5004, 0.0878], ["Ga", 0.2487, 0.7463, 0.0856], ["Ga", 0.51, 0.9969, 0.0865], ["Ga", 0.7478, 0.2464, 0.0902], ["Ga", 0.5048, 0.5042, 0.0883], ["Ga", 0.7516, 0.7558, 0.0832], ["P", 0.1217, 0.3654, 0.046], ["As", 0.3804, 0.1352, 0.0475], ["P", 0.1299, 0.8669, 0.0364], ["As", 0.38, 0.6216, 0.0417], ["P", 0.6332, 0.3777, 0.05], ["As", 0.8671, 0.1313, 0.042], ["P", 0.6295, 0.8824, 0.0365], ["As", 0.8959, 0.6321, 0.0414], ["Ga", 0.9667, 0.284, 0.9988], ["Ga", 0.2803, 0.9884, 0.0061], ["Ga", 0.0531, 0.6991, 0.99], ["Ga", 0.2703, 0.4575, 0.0045], ["Ga", 0.5056, 0.2723, 0.0063], ["Ga", 0.7198, 0.045, 0.9929], ["Ga", 0.5015, 0.7527, 0.9955], ["Ga", 0.7598, 0.4951, 0.0077], ["O", 0.078, 0.0084, 0.5806], ["O", 0.6539, 0.6152, 0.9873], ["O", 0.9005, 0.4306, 0.7497], ["O", 0.381, 0.6898, 0.8491], ["O", 0.8007, 0.1885, 0.7846], ["O", 0.0771, 0.2124, 0.6037], ["Al", 0.9292, 0.0886, 0.9233], ["Al", 0.1939, 0.1114, 0.6154], ["Al", 0.7229, 0.3044, 0.6108], ["O", 0.3977, 0.1757, 0.8115], ["O", 0.5251, 0.187, 0.7259], ["Al", 0.2676, 0.651, 0.8073], ["O", 0.2555, 0.7831, 0.7707], ["O", 0.6001, 0.2334, 0.6348], ["O", 0.7943, 0.585, 0.5389], ["O", 0.2644, 0.8217, 0.9119], ["O", 0.9884, 0.609, 0.4775], ["Al", 0.2823, 0.506, 0.7267], ["Al", 0.0509, 0.4282, 0.7742], ["O", 0.067, 0.8723, 0.7166], ["O", 0.0279, 0.1701, 0.957], ["Al", 0.5607, 0.9572, 0.6713], ["O", 0.2638, 0.0622, 0.9494], ["O", 0.0983, 0.5846, 0.5422], ["O", 0.2621, 0.9377, 0.5297], ["Al", 0.5268, 0.7316, 0.8313], ["O", 0.0287, 0.4894, 0.905], ["Al", 0.9256, 0.966, 0.8458], ["O", 0.0191, 0.0694, 0.8188], ["O", 0.9604, 0.018, 0.6564], ["Al", 0.124, 0.7457, 0.7414], ["O", 0.8882, 0.0034, 0.7561], ["O", 0.6768, 0.8094, 0.5564], ["O", 0.4323, 0.2576, 0.9061], ["Al", 0.5424, 0.1467, 0.9181], ["O", 0.9787, 0.7337, 0.7661], ["Al", 0.9253, 0.6024, 0.9027], ["O", 0.9029, 0.1865, 0.8779], ["O", 0.7729, 0.0233, 0.8381], ["Al", 0.222, 0.5733, 0.5755], ["Al", 0.6096, 0.9948, 0.8518], ["Al", 0.0939, 0.6955, 0.5026], ["Al", 0.7415, 0.0118, 0.7789], ["O", 0.8417, 0.8264, 0.6867], ["O", 0.4433, 0.0793, 0.4987], ["O", 0.6401, 0.6196, 0.8325], ["O", 0.0074, 0.9608, 0.896], ["Al", 0.6562, 0.7413, 0.6059], ["O", 0.622, 0.5284, 0.4891], ["Al", 0.0474, 0.2065, 0.8486], ["Al", 0.4385, 0.4179, 0.9207], ["Al", 0.178, 0.1976, 0.9353], ["O", 0.4179, 0.3918, 0.978], ["O", 0.4001, 0.8928, 0.9793], ["Al", 0.9484, 0.524, 0.5279], ["Al", 0.8661, 0.8606, 0.4961], ["O", 0.9407, 0.4525, 0.5797], ["O", 0.7453, 0.3599, 0.8301], ["O", 0.4868, 0.0038, 0.8987], ["O", 0.9494, 0.5733, 0.679], ["Al", 0.0764, 0.9105, 0.6635], ["O", 0.6194, 0.1656, 0.8677], ["O", 0.7849, 0.4274, 0.6412], ["O", 0.3498, 0.4829, 0.5547], ["O", 0.7508, 0.3079, 0.7099], ["O", 0.8557, 0.2207, 0.6052], ["O", 0.003, 0.3469, 0.6682], ["Al", 0.1621, 0.4825, 0.9299], ["O", 0.6921, 0.0484, 0.6854], ["Al", 0.0003, 0.6877, 0.8193], ["O", 0.4897, 0.7079, 0.5163], ["O", 0.4813, 0.4105, 0.8458], ["O", 0.5836, 0.0287, 0.7946], ["Al", 0.0998, 0.9549, 0.5293], ["Al", 0.4574, 0.2603, 0.8498], ["O", 0.1625, 0.3999, 0.7328], ["Al", 0.9668, 0.14, 0.7706], ["O", 0.5814, 0.4766, 0.9154], ["O", 0.3986, 0.8674, 0.4617], ["Al", 0.9494, 0.0861, 0.6039], ["O", 0.4941, 0.7089, 0.9336], ["O", 0.4889, 0.2602, 0.5512], ["O", 0.3108, 0.7063, 0.5649], ["O", 0.2409, 0.2017, 0.6682], ["O", 0.6445, 0.8635, 0.6396], ["O", 0.7918, 0.6657, 0.6187], ["O", 0.3522, 0.0197, 0.7388], ["O", 0.0452, 0.7573, 0.6433], ["Al", 0.444, 0.6171, 0.5595], ["O", 0.1656, 0.2037, 0.8819], ["Al", 0.6069, 0.7765, 0.7417], ["Al", 0.1225, 0.2751, 0.6976], ["Al", 0.1016, 0.6098, 0.6613], ["O", 0.0814, 0.041, 0.4839], ["O", 0.4533, 0.0553, 0.6502], ["Al", 0.1018, 0.8224, 0.8969], ["O", 0.6021, 0.0728, 0.5641], ["O", 0.2336, 0.7261, 0.4828], ["O", 0.0122, 0.8223, 0.5193], ["O", 0.2149, 0.9837, 0.6534], ["O", 0.5883, 0.1568, 0.9709], ["O", 0.4995, 0.8617, 0.7098], ["Al", 0.657, 0.6811, 0.5174], ["Al", 0.491, 0.1513, 0.5993], ["O", 0.6175, 0.429, 0.7713], ["O", 0.7342, 0.8536, 0.7598], ["O", 0.8871, 0.8163, 0.8377], ["O", 0.8174, 0.9847, 0.6023], ["Al", 0.895, 0.7064, 0.6566], ["O", 0.3286, 0.1233, 0.5841], ["Al", 0.8032, 0.9607, 0.657], ["O", 0.1186, 0.5708, 0.7965], ["O", 0.9009, 0.875, 0.4423], ["Al", 0.3774, 0.3473, 0.5265], ["O", 0.8175, 0.9892, 0.5193], ["O", 0.3129, 0.529, 0.9115], ["Al", 0.7904, 0.5194, 0.5931], ["O", 0.7027, 0.3981, 0.5674], ["O", 0.3619, 0.5624, 0.7726], ["Al", 0.3607, 0.9454, 0.9284], ["O", 0.5698, 0.618, 0.5908], ["O", 0.1868, 0.6328, 0.7079], ["Al", 0.7625, 0.3473, 0.7672], ["Al", 0.8726, 0.4208, 0.691], ["Al", 0.7279, 0.4219, 0.5122], ["O", 0.8613, 0.3944, 0.9779], ["O", 0.4942, 0.797, 0.7831], ["Al", 0.5147, 0.5147, 0.7398], ["Al", 0.3143, 0.0916, 0.5284], ["Al", 0.3571, 0.6833, 0.9048], ["O", 0.1798, 0.5312, 0.6248], ["O", 0.8923, 0.6043, 0.8473], ["O", 0.7694, 0.66, 0.909], ["O", 0.2014, 0.3459, 0.9539], ["O", 0.7475, 0.7584, 0.4811], ["O", 0.1238, 0.7471, 0.8485], ["Al", 0.3218, 0.072, 0.6846], ["O", 0.6319, 0.0837, 0.4629], ["O", 0.7923, 0.0372, 0.9418], ["Al", 0.5779, 0.1584, 0.5143], ["O", 0.1658, 0.5783, 0.9758], ["O", 0.0141, 0.7261, 0.9312], ["O", 0.4007, 0.3849, 0.4716], ["Al", 0.6313, 0.6122, 0.9333], ["O", 0.6288, 0.833, 0.856], ["Al", 0.7193, 0.964, 0.5601], ["Al", 0.3495, 0.8015, 0.514], ["Al", 0.9775, 0.3296, 0.6132], ["Al", 0.3827, 0.8647, 0.7508], ["Al", 0.7644, 0.7156, 0.8542], ["Al", 0.9008, 0.8538, 0.7392], ["Al", 0.6204, 0.4591, 0.8276], ["Al", 0.7717, 0.206, 0.8439], ["O", 0.6078, 0.6324, 0.7258], ["O", 0.2632, 0.2388, 0.5084], ["O", 0.6795, 0.2774, 0.4945], ["O", 0.4133, 0.46, 0.7031], ["O", 0.0277, 0.2994, 0.8053], ["O", 0.8826, 0.4149, 0.4898], ["Al", 0.4643, 0.1148, 0.7682], ["O", 0.0571, 0.1727, 0.7296], ["Al", 0.6395, 0.2062, 0.6905]]}, "structure_after_r2scan": {"lattice_angstrom": [[11.115, 0.0, 0.0], [0.0, 11.115, 0.0], [0.0, 0.0, 31.709]], "sites_fractional": [["Ga", 0.0081, 0.9957, 0.4352], ["Ga", 0.2687, 0.2782, 0.4491], ["Ga", 0.9507, 0.4844, 0.4423], ["Ga", 0.2813, 0.7788, 0.4306], ["Ga", 0.4814, 0.0023, 0.4467], ["Ga", 0.7098, 0.2128, 0.4426], ["Ga", 0.5079, 0.4826, 0.4454], ["Ga", 0.7628, 0.7797, 0.4241], ["P", 0.1176, 0.3804, 0.4052], ["As", 0.3647, 0.1322, 0.3992], ["P", 0.1325, 0.8765, 0.3911], ["As", 0.3896, 0.6184, 0.3975], ["P", 0.6217, 0.3647, 0.3966], ["As", 0.8746, 0.1322, 0.3984], ["P", 0.6122, 0.8877, 0.3923], ["As", 0.8633, 0.616, 0.3899], ["Ga", 0.006, 0.2539, 0.3539], ["Ga", 0.2484, 0.0065, 0.35], ["Ga", 0.0057, 0.7464, 0.3504], ["Ga", 0.2444, 0.5006, 0.3545], ["Ga", 0.4987, 0.2461, 0.3518], ["Ga", 0.7463, 0.0047, 0.3515], ["Ga", 0.5079, 0.7494, 0.3504], ["Ga", 0.735, 0.4906, 0.3491], ["P", 0.125, 0.125, 0.3067], ["As", 0.375, 0.375, 0.3067], ["P", 0.125, 0.625, 0.3067], ["As", 0.375, 0.875, 0.3067], ["P", 0.625, 0.125, 0.3067], ["As", 0.875, 0.375, 0.3067], ["P", 0.625, 0.625, 0.3067], ["As", 0.875, 0.875, 0.3067], ["Ga", 0.0044, 0.0, 0.2629], ["Ga", 0.2456, 0.25, 0.2629], ["Ga", 0.0044, 0.5, 0.2629], ["Ga", 0.2456, 0.75, 0.2629], ["Ga", 0.5044, 0.0, 0.2629], ["Ga", 0.7456, 0.25, 0.2629], ["Ga", 0.5044, 0.5, 0.2629], ["Ga", 0.7456, 0.75, 0.2629], ["P", 0.125, 0.375, 0.2191], ["As", 0.375, 0.125, 0.2191], ["P", 0.125, 0.875, 0.2191], ["As", 0.375, 0.625, 0.2191], ["P", 0.625, 0.375, 0.2191], ["As", 0.875, 0.125, 0.2191], ["P", 0.625, 0.875, 0.2191], ["As", 0.875, 0.625, 0.2191], ["Ga", 0.0044, 0.25, 0.1753], ["Ga", 0.2456, 0.0, 0.1753], ["Ga", 0.0044, 0.75, 0.1753], ["Ga", 0.2456, 0.5, 0.1753], ["Ga", 0.5044, 0.25, 0.1753], ["Ga", 0.7456, 0.0, 0.1753], ["Ga", 0.5044, 0.75, 0.1753], ["Ga", 0.7456, 0.5, 0.1753], ["P", 0.125, 0.125, 0.1315], ["As", 0.375, 0.375, 0.1315], ["P", 0.125, 0.625, 0.1315], ["As", 0.375, 0.875, 0.1315], ["P", 0.625, 0.125, 0.1315], ["As", 0.875, 0.375, 0.1315], ["P", 0.625, 0.625, 0.1315], ["As", 0.875, 0.875, 0.1315], ["Ga", 0.0015, 0.9975, 0.0839], ["Ga", 0.2422, 0.2482, 0.0896], ["Ga", 0.0089, 0.5003, 0.0872], ["Ga", 0.2476, 0.7456, 0.0853], ["Ga", 0.5086, 0.9981, 0.0857], ["Ga", 0.749, 0.2446, 0.0899], ["Ga", 0.5065, 0.5028, 0.0881], ["Ga", 0.75, 0.7547, 0.0831], ["P", 0.1237, 0.3654, 0.0448], ["As", 0.3792, 0.1369, 0.0453], ["P", 0.1258, 0.8655, 0.0361], ["As", 0.3802, 0.6201, 0.0412], ["P", 0.6319, 0.3731, 0.0495], ["As", 0.8683, 0.1296, 0.0411], ["P", 0.6278, 0.8811, 0.0354], ["As", 0.8912, 0.629, 0.0407], ["Ga", 0.972, 0.2808, 0.9976], ["Ga", 0.2741, 0.9888, 0.0058], ["Ga", 0.0461, 0.6988, 0.9898], ["Ga", 0.2737, 0.4582, 0.0026], ["Ga", 0.505, 0.2741, 0.0031], ["Ga", 0.7172, 0.0445, 0.9922], ["Ga", 0.4932, 0.7555, 0.9947], ["Ga", 0.7608, 0.4854, 0.0064], ["O", 0.0636, 0.0141, 0.5814], ["O", 0.6474, 0.588, 0.9838], ["O", 0.879, 0.4339, 0.7535], ["O", 0.3699, 0.6955, 0.8508], ["O", 0.7929, 0.1957, 0.7882], ["O", 0.0599, 0.2167, 0.6064], ["Al", 0.9323, 0.0836, 0.9237], ["Al", 0.1784, 0.1159, 0.6166], ["Al", 0.7052, 0.3069, 0.6124], ["O", 0.3655, 0.1654, 0.8134], ["O", 0.5065, 0.1872, 0.7285], ["Al", 0.2472, 0.6603, 0.8113], ["O", 0.241, 0.788, 0.772], ["O", 0.5828, 0.2365, 0.6367], ["O", 0.7794, 0.5874, 0.5405], ["O", 0.255, 0.8183, 0.9132], ["O", 0.9764, 0.6112, 0.4787], ["Al", 0.264, 0.5117, 0.7304], ["Al", 0.0316, 0.4329, 0.7752], ["O", 0.052, 0.8778, 0.7173], ["O", 0.0359, 0.1714, 0.9533], ["Al", 0.5453, 0.9599, 0.6732], ["O", 0.2582, 0.0607, 0.9476], ["O", 0.0846, 0.5857, 0.5437], ["O", 0.2504, 0.9393, 0.5309], ["Al", 0.5161, 0.7336, 0.8329], ["O", 0.0206, 0.4863, 0.9047], ["Al", 0.9224, 0.9642, 0.8451], ["O", 0.016, 0.0716, 0.8188], ["O", 0.9441, 0.0208, 0.6573], ["Al", 0.1103, 0.7525, 0.7422], ["O", 0.8751, 0.0088, 0.757], ["O", 0.6635, 0.8102, 0.5577], ["O", 0.4074, 0.2423, 0.9086], ["Al", 0.5295, 0.1425, 0.9168], ["O", 0.9653, 0.74, 0.7671], ["Al", 0.9157, 0.5984, 0.902], ["O", 0.9067, 0.1848, 0.879], ["O", 0.7722, 0.019, 0.8374], ["Al", 0.2075, 0.5745, 0.5774], ["Al", 0.6091, 0.994, 0.8544], ["Al", 0.083, 0.6962, 0.5039], ["Al", 0.7298, 0.0154, 0.7805], ["O", 0.8263, 0.8303, 0.6877], ["O", 0.43, 0.0832, 0.499], ["O", 0.6205, 0.6147, 0.8364], ["O", 0.0108, 0.9602, 0.8945], ["Al", 0.6408, 0.7444, 0.6076], ["O", 0.6109, 0.5306, 0.4898], ["Al", 0.0455, 0.2081, 0.8482], ["Al", 0.4254, 0.4126, 0.9139], ["Al", 0.1866, 0.2014, 0.9335], ["O", 0.422, 0.3954, 0.9733], ["O", 0.3925, 0.8916, 0.9789], ["Al", 0.9341, 0.5271, 0.5297], ["Al", 0.8557, 0.8616, 0.4971], ["O", 0.9253, 0.456, 0.5818], ["O", 0.7191, 0.3551, 0.8367], ["O", 0.4756, 0.9977, 0.8977], ["O", 0.9326, 0.5759, 0.6814], ["Al", 0.0607, 0.9141, 0.6642], ["O", 0.6358, 0.1465, 0.8766], ["O", 0.7689, 0.4283, 0.6431], ["O", 0.3355, 0.4848, 0.556], ["O", 0.7255, 0.3167, 0.7144], ["O", 0.8385, 0.2236, 0.6067], ["O", 0.9821, 0.3484, 0.671], ["Al", 0.1529, 0.4866, 0.9305], ["O", 0.676, 0.0532, 0.6867], ["Al", 0.9874, 0.6861, 0.8193], ["O", 0.4775, 0.7088, 0.5185], ["O", 0.4237, 0.3951, 0.8531], ["O", 0.5743, 0.0374, 0.798], ["Al", 0.0878, 0.9566, 0.5308], ["Al", 0.3438, 0.2563, 0.8549], ["O", 0.1432, 0.4054, 0.7339], ["Al", 0.9534, 0.1447, 0.7719], ["O", 0.5711, 0.4746, 0.9032], ["O", 0.3897, 0.8678, 0.463], ["Al", 0.9336, 0.0899, 0.605], ["O", 0.4884, 0.702, 0.9342], ["O", 0.4753, 0.2621, 0.5524], ["O", 0.2957, 0.7076, 0.5664], ["O", 0.2257, 0.2057, 0.6698], ["O", 0.6308, 0.8684, 0.6408], ["O", 0.7761, 0.6677, 0.6205], ["O", 0.339, 0.0199, 0.7397], ["O", 0.0292, 0.7593, 0.6449], ["Al", 0.4296, 0.6197, 0.5618], ["O", 0.1855, 0.2232, 0.8762], ["Al", 0.5934, 0.7776, 0.7445], ["Al", 0.1067, 0.2794, 0.6988], ["Al", 0.0851, 0.6115, 0.6633], ["O", 0.0716, 0.0414, 0.485], ["O", 0.4371, 0.0568, 0.6517], ["Al", 0.0956, 0.8178, 0.8964], ["O", 0.5876, 0.0739, 0.565], ["O", 0.2228, 0.7264, 0.4836], ["O", 0.0013, 0.8234, 0.521], ["O", 0.1989, 0.9879, 0.6544], ["O", 0.5845, 0.1531, 0.9692], ["O", 0.4873, 0.8599, 0.7113], ["Al", 0.6449, 0.6837, 0.5177], ["Al", 0.476, 0.1534, 0.6004], ["O", 0.5853, 0.4235, 0.7813], ["O", 0.7213, 0.8575, 0.7611], ["O", 0.8837, 0.8124, 0.8407], ["O", 0.8021, 0.9886, 0.603], ["Al", 0.8792, 0.7087, 0.6584], ["O", 0.3132, 0.1265, 0.585], ["Al", 0.7856, 0.9639, 0.6576], ["O", 0.0995, 0.5721, 0.7969], ["O", 0.8943, 0.8742, 0.4434], ["Al", 0.365, 0.3502, 0.5275], ["O", 0.8047, 0.9895, 0.5201], ["O", 0.3018, 0.5322, 0.9122], ["Al", 0.7754, 0.5217, 0.595], ["O", 0.6878, 0.4011, 0.569], ["O", 0.3403, 0.5665, 0.7774], ["Al", 0.3528, 0.9423, 0.9279], ["O", 0.5505, 0.6226, 0.5952], ["O", 0.1715, 0.6378, 0.7094], ["Al", 0.7367, 0.353, 0.7735], ["Al", 0.8515, 0.4231, 0.6945], ["Al", 0.7149, 0.4239, 0.5137], ["O", 0.8628, 0.3864, 0.9766], ["O", 0.4811, 0.8045, 0.7857], ["Al", 0.4932, 0.5143, 0.7477], ["Al", 0.3009, 0.0943, 0.529], ["Al", 0.3492, 0.6829, 0.9059], ["O", 0.1636, 0.5334, 0.6267], ["O", 0.8803, 0.5996, 0.8467], ["O", 0.7617, 0.6552, 0.9092], ["O", 0.1999, 0.349, 0.9525], ["O", 0.7365, 0.7602, 0.4817], ["O", 0.1199, 0.7406, 0.8478], ["Al", 0.306, 0.0753, 0.6862], ["O", 0.6214, 0.0852, 0.464], ["O", 0.8033, 0.0253, 0.9446], ["Al", 0.5647, 0.1608, 0.5153], ["O", 0.1578, 0.5776, 0.977], ["O", 0.0071, 0.7221, 0.93], ["O", 0.3913, 0.3863, 0.4724], ["Al", 0.6232, 0.6016, 0.9308], ["O", 0.6251, 0.8316, 0.8565], ["Al", 0.7057, 0.9654, 0.5606], ["Al", 0.3374, 0.8028, 0.5153], ["Al", 0.9585, 0.3331, 0.6159], ["Al", 0.3698, 0.8666, 0.7522], ["Al", 0.7525, 0.711, 0.8545], ["Al", 0.887, 0.8595, 0.7398], ["Al", 0.584, 0.4476, 0.8407], ["Al", 0.7653, 0.205, 0.8481], ["O", 0.5915, 0.6293, 0.7342], ["O", 0.2513, 0.2419, 0.5088], ["O", 0.6662, 0.2797, 0.4957], ["O", 0.3963, 0.4635, 0.7087], ["O", 0.0209, 0.3042, 0.807], ["O", 0.8703, 0.4177, 0.4916], ["Al", 0.449, 0.1168, 0.7718], ["O", 0.0437, 0.1771, 0.7312], ["Al", 0.6202, 0.2109, 0.6932]]}, "definitions": "The barrier for holes is the channel's valence edge less the insulator's, and that for electrons is the insulator's conduction edge less the channel's. By our own rule, the glass's valence edge passes over one filled level for every 20 anions, which in oxides usually puts it 0.2 to 0.7 eV under the highest, and with nitrogen can put it further. Its conduction edge passes over up to as many empty levels that are spread over fewer than ten atoms.", "run_times": ["r²SCAN and HSE06 on the channel's crystal in our DFT code (8 atoms): 49 s on 16 vCPUs (AMD EPYC).", "melt, quench and vibrations of the glass with PET-MAD, 6 runs (125 atoms): 1,840 to 2,189 s each on 4 vCPUs (Intel Xeon).", "r²SCAN relaxation of the glass in our DFT code, 6 runs (125 atoms): 111 to 282 s each on 16 vCPUs (AMD EPYC, Intel Xeon).", "levels of the glass in our DFT code, once with HSE06 and twice with dielectric-dependent PBE0, 6 runs (125 atoms): 141 to 354 s each on 16 vCPUs (AMD EPYC, Intel Xeon).", "melt and quench of the insulator on the channel with PET-MAD, 10 runs (250 atoms): 616 to 1,339 s each on 16 vCPUs (AMD EPYC, Intel Xeon).", "r²SCAN relaxation of the stack in our DFT code, 10 runs (250 atoms): 90 to 268 s each on 16 vCPUs (AMD EPYC)."]}